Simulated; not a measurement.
{"formula": "RbVBr3", "space_group": "P6_3cm", "property": "band gap", "method": {"name": "HSE06, without phonons or spin–orbit coupling", "program": "dft", "known_error": "In our tests on 44 magnetic insulators of 3d metals, HSE06 missed the measured gap, mostly an edge of absorption, by 0.7 eV on average, and was usually too wide."}, "notes": ["HSE06's band edges were sought on its k-mesh, at points where the ground state's bands lie at or near their edges, and where its own levels pointed to a narrower gap. So a place that symmetry doesn't fix is usually taken from those bands, and is only rough.", "Excitations within a partly filled d shell can absorb light far below this gap.", "Coordinates of k are in the reciprocal axes of the conventional cell.", "The remaining notes are on the crystal's structure and ground state.", "r²SCAN+U+rVV10 can choose the wrong magnetic order, or give one to a crystal that really has none."], "structure": {"cell": {"a": 12.774, "c": 6.287}, "sites": [["Rb", "6c", 0.3342, 0, 0], ["V", "2a", 0, 0, 0.2056], ["V", "4b", "1/3", "2/3", 0.2742], ["Br", "6c", 0.1656, 0, 0.455], ["Br", "12d", 0.1679, 0.5008, 0.5245]], "relaxed_in": "r²SCAN+U+rVV10 (U = 1 eV on V)", "starting_structure": "a measured one from the Crystallography Open Database"}, "values": {"band_gap_eV": 4.1, "gap_type": "indirect", "valence_top_at": "A", "conduction_bottom_at": "near k = (0.33, 0.31, 0.26)", "least_direct_gap_eV": 4.16, "least_direct_gap_at": "L", "sizes_of_the_largest_moments_within_atomic_spheres_μB": {"V": 2.54}}, "measured": ["Measured: ordered moment 1.53 μB (for V, neutron diffraction).", "Measured: ordered moment 1.53 μB (for V, at a low temperature, by neutron scattering)."], "ground_state": {"method": "r²SCAN+U+rVV10", "program": "dft", "energy_above_hull_meV_per_atom": 0, "band_gap_eV": 3.15, "magnetic_order": "antiferromagnetic"}, "run_times": {"this_property": ["HSE06 single point with band energies (30 atoms, 12 k-points, bands at 4 k-points, spin-polarised): 2.2 min on 32 vCPUs (AMD EPYC)."]}}